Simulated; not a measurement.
{"formula": "Sn4OS3", "space_group": "Pmn2_1", "property": "band gap under pressure", "method": {"name": "r²SCAN+rVV10, from cells of slightly less and more volume with the shape and atoms relaxed, at 0 K", "program": "dft", "known_error": "In our tests of r²SCAN on nine mostly stiff crystals without moments, the gap's dE/d ln V was on average 1.0 eV from the measured one and its dE/dP 7 meV per GPa, though a soft crystal's error per GPa can be many times that."}, "notes": ["The slopes leave out spin–orbit coupling, which can change them."], "caution": "Some of these results are doubtful; see the notes after them.", "structure": {"cell": {"a": 9.858, "b": 6.798, "c": 5.945}, "sites": [["Sn", "2a", 0, 0.1115, 0], ["Sn", "2a", 0, 0.7415, 0.4617], ["Sn", "4b", 0.1883, 0.7086, 0.9625], ["O", "2a", 0, 0.6445, 0.7957], ["S", "2a", 0, 0.1051, 0.5696], ["S", "4b", 0.2166, 0.3369, 0.0504]], "relaxed_in": "r²SCAN+rVV10", "starting_structure": "a calculated one from the Alexandria database"}, "values": {"gap_slope_with_pressure_meV_per_GPa": null, "gap_slope_with_log_volume_eV": null, "least_direct_gap_slope_with_log_volume_eV": 1.57, "hydrostatic_bulk_modulus_GPa": 22.0}, "ground_state": {"method": "r²SCAN+rVV10", "program": "dft", "energy_above_hull_meV_per_atom": 118, "band_gap_eV": 0.76, "band_gap_with_spin_orbit_eV": 0.74, "magnetic_order": "none"}, "notes_on_the_results": {"notes": ["With 2% less and more volume (steps of 0.02 in ln V), and the shape and atoms relaxed, the pressure changes by +0.44 and −0.44 GPa, which is a bulk modulus of 22.0 GPa. Each 1% of volume changes a by −0.15%, b by 0.84% and c by 0.31%.", "The r²SCAN+rVV10 gap changes by −73 meV when squeezed and by +99 meV when stretched. Those make no single slope. The squeezed side alone gives a dE/d ln V of 3.67 eV and the stretched side 4.93, and neither counts as a result.", "The least direct gap changes by −30 meV when squeezed and by +32 meV when stretched, so its dE/d ln V is 1.57 eV and its dE/dP is −71.5 meV per GPa.", "The remaining notes are on the crystal's structure and ground state.", "At its size, the gap in r²SCAN+rVV10 is typically 20 to 40% too narrow, by our tests, and can be under half the real one."]}, "run_times": {"this_property": ["r²SCAN+rVV10 relaxation in a fixed cell, 8 runs (16 atoms, 96 k-points): from 20 s (3 steps) to 61 s (6 steps) on 16 vCPUs (Intel Xeon), summing to 5.3 min.", "r²SCAN+rVV10 single point with band energies, 3 runs (16 atoms, 72 k-points, bands at 29 k-points): 10 to 16 s each on 16 vCPUs, summing to 38 s.", "Together these used 94 vCPU-minutes."]}}